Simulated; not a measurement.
{"formula": "Ca3In2Sn", "space_group": "Cmmm", "property": "Bader charges", "method": {"name": "r²SCAN, with Bader's analysis of the density", "program": "our DFT code", "known_error": "In our tests on over 100 crystals, our DFT code's and VASP's mean charges of an element differed by 0.01 e in the median, and by about 0.3 e at most, in perchlorates, where our DFT code's match a calculation with all the electrons."}, "notes": ["A Bader charge is not an oxidation state: in a salt it's usually smaller, and in an alloy it also counts how the atoms share the space.", "Our own script averages the atoms' charges, and gives any maximum of the density on a bond between two like atoms of a non-metal or metalloid to those atoms.", "Electrons between the atoms, as in an electride, count as an atom's unless the density has a maximum there.", "The values leave out spin–orbit coupling."], "values": {"mean_charges_e": {"Ca": 1.32, "In": -1.14, "Sn": -1.66}, "mean_basin_volumes_Å3": {"Ca": 15.5, "In": 39.6, "Sn": 44.5}}, "structure": {"cell": {"a": 5.476, "b": 16.784, "c": 3.7}, "sites": [["Ca", "2a", 0, 0, 0], ["Ca", "4i", 0, 0.34, 0], ["In", "4j", 0, 0.1794, 0.5], ["Sn", "2c", 0.5, 0, 0.5]], "relaxed_in": "r²SCAN", "starting_structure": "a calculated one from the Alexandria database"}, "ground_state": {"method": "r²SCAN", "program": "our DFT code", "energy_above_hull_meV_per_atom": 64, "magnetic_order": "none"}, "run_times": {"this_property": ["Our DFT code, r²SCAN single point with Bader charges (6 atoms, 486 k-points): 18 s on 4 vCPUs (AMD EPYC)."]}}